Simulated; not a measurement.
{"formula": "LiInSe2", "space_group": "Pna2_1", "property": "point defect", "of": {"defect": "interstitial Li"}, "method": {"name": "r²SCAN+rVV10 supercell at one k-point, searched from several starting structures in PBEsol, corrected for its size, and set against HSE06's band edges", "program": "VASP 6.6.1, with our DFT code for the band edges and the permittivity, and pydefect 0.10.1 for the correction"}, "notes": ["Charges from +1 to −3 were calculated, in a supercell of 48 atoms whose images lie 9.9 Å apart. There, at one mean-value k-point, away from Γ, VASP relaxed eleven defect structures with PBEsol, and then, with r²SCAN+rVV10, the best at each charge that the defect held. A relaxation stops, often at its first step in the second functional, once it is predicted to gain under 4 meV more in the first or 8 meV in the second, and that gain is counted. One that runs out of steps may have up to 50 meV left. The size correction (after Kumagai and Oba) uses a static permittivity of 7.5 to 8.4 by axis.", "Only its likeliest places were calculated, so a lower one may have been missed. Only the nearest neighbours are listed, so longer bonds may be left out.", "The remaining notes are on the crystal's structure and ground state.", "The gap in r²SCAN+rVV10 is typically 20 to 30% too narrow, by our tests."], "caution": "Some of these results are doubtful; see the notes after them.", "values": {"stable_charges": null, "transition_levels": null, "formation_energy_with_fermi_level_at_valence_band_top_eV": null, "formation_energy_with_fermi_level_in_mid_gap_eV": null}, "structure": {"cell": {"a": 7.22, "b": 8.419, "c": 6.824}, "sites": [["Li", "4a", 0.0872, 0.1233, 0], ["In", "4a", 0.0802, 0.6257, 0.0019], ["Se", "4a", 0.0811, 0.6307, 0.3823], ["Se", "4a", 0.0824, 0.121, 0.3722]], "relaxed_in": "r²SCAN+rVV10", "starting_structure": "a calculated one from the Materials Project"}, "ground_state": {"method": "r²SCAN+rVV10", "program": "our DFT code", "energy_above_hull_meV_per_atom": 0, "magnetic_order": "none"}, "notes_on_the_results": {"notes": ["The band edges are HSE06's, by our DFT code, 2.7 eV apart. Aligned by the mean electrostatic potential, HSE06's valence-band top lies 0.29 eV below r²SCAN+rVV10's, and its conduction-band bottom 0.19 eV above r²SCAN+rVV10's, whose gap is 2.17 eV with the supercell's settings. Unless it is said below, a deep level stays put while those edges move, so its depth changes by that edge's shift.", "The defect's levels aren't settled, since at a charge of −3 the whole cell rearranged. Started from the same rearrangement, the perfect supercell gains nothing that matters in PBEsol, so the rearrangement is the defect's own, and reaches too far for this cell.", "The study goes on without counting those runs of the defect, so none of the numbers below is settled. As the Fermi level rises through the gap, the defect's charge goes from +1 to 0. (+1/0) lies 2.48 eV above the valence-band top and 0.17 eV below the conduction-band bottom: its electron traps itself on and around one In (one with 4 Se neighbours). That comes from the closed shell's own orbital, counted from the band edge, which avoids the self-interaction that spreads such a carrier. This level moves with that edge, so HSE06's shift is no part of its depth. In our tests an electron that spreads this far over its neighbours came out up to 1 eV deeper than in HSE06, where that charge often wasn't stable.", "At a charge of +1, it has 6 Se at 2.64 to 3.11 Å, 2 Li at 2.85 to 2.94 Å and 1 In at 3.01 Å. At a charge of 0 the defect has the trapped electron. 36% of its orbital is on one In, with 51% in all on four Se nearby. The In's 4 bonds to Se, of 2.53 to 2.64 Å, lengthen by 0.18 Å.", "Formation energy, not settled: 0.06 eV with the Fermi level in mid-gap (−1.26 eV at the valence-band top and 1.22 eV at the conduction-band bottom), under the conditions of growth that favour the defect most, with a chemical potential, counted from the element at 0 K, of −1.47 eV for Li, in equilibrium with elemental In and solid Li₂Se from the Materials Project. Under the conditions that favour it least, it costs 0.93 eV more. Where the energy is below zero, the defect would form until it had moved the Fermi level.", "At a charge of 0 the defect can capture a hole from the valence-band top, which frees 2.48 eV. Its luminescence isn't settled, since its levels aren't, so these numbers are only for information. The atoms then move, by 5.5 amu^½ Å in mass-weighted distance, and give 0.76 eV to phonons, so the emission peaks at 1.72 eV. Of that relaxation, 0.12 eV is the correction for the cell's size, mostly for the ions' polarisation beyond it. The motion and its forces are only those within the cell. By the forces that set off that motion, the phonons' mean energy is 21 meV, and so the Huang–Rhys factor is 36. That makes the band 0.30 eV wide at half its height in the cold, and 0.48 eV at 300 K. The two states' parabolas cross 0.96 eV up, which is the classical barrier to capture without light. Any error in HSE06's gap passes into these energies.", "At a charge of −3 at least one starting structure didn't settle, or rearranged the whole cell, and is left out.", "These further numbers aren't settled. Another state at a charge of −3 isn't counted, since the whole cell rearranged. If it is counted, then by r²SCAN+rVV10's own states, at +1, 0, −1, −2 and −3, without the trapped one, the uncounted state at a charge of −3 misses being stable by 0.97 eV.", "Another form of this crystal is 1 meV per atom lower, so this one may be unstable to a distortion that this supercell can't hold."], "on_the_method": {"known_error": "This sort of defect wasn't checked systematically, but donors' levels deeper than 0.1 eV were 0.4 eV from measured ones on average, and anion vacancies' 0.6 eV; formation energies were 0.5 eV off for Schottky and Frenkel pairs, nearly all in halides, and a like calculation of neutral oxygen vacancies was 0.8 eV off."}}, "run_times": {"this_property": ["Our DFT code, r²SCAN single point, 2 runs (16 atoms): 13 s (24 k-points) and 29 s (96 k-points) on 4 vCPUs (Intel Xeon 6975P-C).", "Our DFT code, r²SCAN single point with band energies, 3 runs (16 atoms): from 15 s (24 k-points, bands at 4 k-points) to 53 s (54 k-points, bands at 4 k-points) on 4 vCPUs (Intel Xeon), summing to 2.0 min.", "Our DFT code, HSE06 single point (16 atoms, 36 k-points): 1.8 min on 16 vCPUs (AMD EPYC).", "Our DFT code, r²SCAN DFPT Γ-point phonons, permittivity and Born charges with their ground state (16 atoms, 36 k-points, further k-points of its own for the field's response): 73 s on 16 vCPUs (AMD EPYC).", "pydefect, finite-size charge corrections, 21 runs: 2 to 4 s each on 4 vCPUs, summing to 53 s.", "Its runs, timed or not, include those on the perfect crystal, and any on an element, but not those behind its hull of competing phases."]}}